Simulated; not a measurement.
{"step": "CH3CCHC(CH2)O* → CH3CCHCCH2* + O*", "face": "CoSi(100)", "about": "Part of a network of reactions for the thermal atomic layer deposition of CoSi on itself. The slab was cut from the crystal at rev-vdW-DF2's lattice (a = 4.419 Å), and is 7.5 Å thick, with its lowest 50% of atoms held and Co and Si outermost. In rev-vdW-DF2 it had the lowest surface energy, by only 1 to 3%, of 29 endings of 6 low-index faces that aren't polar, each in its smallest cell, at chemical potentials midway between those of the film's equilibria with its two neighbouring solids. In rev-vdW-DF2's tests of this slab with Cl, CO and an adatom, a finer k-mesh than the energies' moved an energy of adsorption by up to 0.008 eV (0.5%), a wider cell (where the site was the same) by 0.005 eV (0.3%), and more held layers by 0.01 eV (0.7%), where the percentages are of those energies' mean size. The clean slab has no moment in rev-vdW-DF2, but r²SCAN+rVV10 has a magnetic state that is 20 meV an atom lower, which isn't used.", "method": "Plane-wave PAW DFT in our DFT code. rev-vdW-DF2 made the structures and vibrations, from starts that learned potentials proposed, and r²SCAN+rVV10, optB88-vdW and RPBE are single points on those structures. optB88-vdW is close kin to rev-vdW-DF2, so their agreement shows little, and RPBE has no dispersion, so it binds large fragments too weakly. A star marks what is adsorbed. Each fragment is alone in its cell on a clean face, where a film that grows is crowded and rough. Energies are electronic, with no zero-point energy unless they say so. The slab is Co48Si48, with its lowest 48 atoms held, in a cell of 1.17 nm² by 25 Å, with a dipole correction. Its k-mesh is 2×2 shifted for structures and 3×3 for energies, which are extrapolated from a Gaussian smearing of 0.2 eV. Each energy had a search for lower electronic states. rev-vdW-DF2's also tested for a magnet, and the other methods have spin only where it found one. Wavenumbers are with the slab held still, so by the reduced mass the stretch of a bond to one of its atoms is too low, by up to about half where that atom is much the lighter. Reactants and products are each at their lowest found, and apart, from runs that aren't among those timed here. Atoms count as bonded within 1.22 times the sum of their covalent radii plus 0.1 Å, and hollows of different stacking aren't told apart.", "search": "The learned potential PET-MAD began 18 scans and 40 guesses with the bonds half made, and refined the lowest, which it also tried at 24 other places. Another learned potential climbed from 32 copies of the lowest tops. DFT tried 3 of the lowest paths, and a lower one may exist. Moves between sites and conformers are taken to be faster than the step. One calculator jumped between all these structures, which is the likely cause of any warning on its trajectory's energy.", "known_errors": ["Against 15 barriers of small molecules on Ru, Rh, Ir and NiAl, derived from measurements (three are those of functionals that match molecular beams, one of them RPBE), the mean absolute error was 0.41 eV (46% of the mean size) in rev-vdW-DF2, 0.50 (55%) in r²SCAN+rVV10, 0.35 (39%) in optB88-vdW and 0.16 (18%) in RPBE. On average rev-vdW-DF2 put the 7 from the gas 0.56 eV (77%) too low, the 5 splittings on the surface 0.29 eV (31%) too low and the 3 recombinations 0.28 eV (22%) too high. In rev-vdW-DF2, 29 differences between them of over 0.2 eV (0.87 on average) were 58% off, and 86% had the right sign. So rev-vdW-DF2 missed our pass mark (0.2 eV and 25%, with differences under 50% off and 85% right in sign). RPBE met it. Trends between faces are barely tested. No measured case had a halogen, a precursor or a large ligand, or was on Mo or a silicide.", "A random 162 steps were searched again on PET-MAD alone, about three times as hard and from another seed. In rev-vdW-DF2 its top was over 0.1 eV lower (about 14% of a typical barrier) in 24, and that much higher in 11. Only 10 of the lower ones were converged saddles that lead to the products, and those were at most 0.5 eV lower.", "As a test of the program alone, VASP made r²SCAN+rVV10 single points on the same structures for 1099 steps of smaller fragments without spin. Its barriers differed from our DFT code's by a mean 0.004 eV (0.6% of their mean size), and by at most 0.03."], "outcome": "The top is a saddle that was converged on DFT's forces, with a negative curvature along its mode. DFT relaxations from its two sides gave the structures before and after it. Those could stop at 0.05 eV/Å, so either may be a shelf and no true minimum.", "top_above_the_reactants_eV": {"rev-vdW-DF2": 0.87, "r²SCAN+rVV10": 0.83, "optB88-vdW": 0.91, "RPBE": 1.15, "range": "0.32 eV, 34% of their mean size (0.08 eV without RPBE)"}, "reaction_energy_eV": {"rev-vdW-DF2": -0.41, "r²SCAN+rVV10": -0.64, "optB88-vdW": -0.36, "RPBE": -0.29, "range": "0.35 eV, 82% of their mean size (0.28 eV without RPBE)", "signs": "agree"}, "rates": {"about": "By transition-state theory, at kT/h over the highest in free energy of the top and the two sides, with no tunnelling, diffusion or count of equivalent paths. Where two fragments meet, a constant is per site, and is to be multiplied by both coverages. The adsorbate's atoms vibrate harmonically on a rigid slab, with imaginary modes and those under 50 cm⁻¹ raised to that, which understates the entropy of what is loosely bound.", "°C": [200, 300, 400], "forward": {"rev-vdW-DF2_zero_point_change_to_the_top_eV": -0.04, "rev-vdW-DF2_prefactor_over_the_top_at_300_°C_per_s": "3.2e+12", "log10_rate_constant_per_s": {"rev-vdW-DF2": [3.6, 5.2, 6.3], "r²SCAN+rVV10": [4.1, 5.6, 6.6], "optB88-vdW": [3.2, 4.9, 6.0], "RPBE": [0.6, 2.7, 4.2], "range": [3.5, 2.9, 2.4], "range_without_RPBE": [0.9, 0.7, 0.6]}}, "backward": {"rev-vdW-DF2_zero_point_change_to_the_top_eV": 0.03, "rev-vdW-DF2_prefactor_over_the_top_at_300_°C_per_s": "3.4e+12", "log10_rate_constant_per_s": {"rev-vdW-DF2": [-1.5, 1.0, 2.7], "r²SCAN+rVV10": [-3.4, -0.6, 1.3], "optB88-vdW": [-1.3, 1.1, 2.8], "RPBE": [-3.3, -0.5, 1.4], "range": [2.1, 1.7, 1.5], "range_without_RPBE": [2.1, 1.7, 1.5]}}}, "in_rev-vdW-DF2": {"apart": {"CH3CCHC(CH2)O*": "C to 1 Co (×2); O to 1 Si; C to 1 Co and 1 Si", "CH3CCHCCH2*": "C to 1 Si; C to 2 Co and 1 Si; C to 1 Co; C to 1 Co and 1 Si", "O*": "O to 1 Co and 2 Si"}, "along_the_path": {"before": {"eV_against_the_top_on_the_structures_mesh": -0.17, "parting_C4–O5_Å": 1.53, "bonded": "C to 1 Si; C to 1 Co and 1 Si (×2); O to 1 Co and 1 Si; C to 1 Co"}, "top": {"eV_against_the_top_on_the_structures_mesh": 0.0, "parting_C4–O5_Å": 1.98, "bonded": "C to 1 Si; C to 1 Co and 1 Si (×2); O to 1 Co and 1 Si; C to 1 Co"}, "after": {"eV_against_the_top_on_the_structures_mesh": -0.79, "parting_C4–O5_Å": 3.09, "bonded": "C to 1 Si; C to 1 Co (×2); O to 1 Co and 2 Si; C to 1 Co and 1 Si"}}, "at_the_top": {"bonds_to_the_slab_Å": {"C1–Si(s)": [1.93], "C4–Co(s)": [1.96], "C4–Si(s)": [2.42], "O5–Si(s)": [1.7], "O5–Co(s)": [1.93], "C6–Co(s)": [2.11], "C8–Si(s)": [1.89], "C8–Co(s)": [2.08]}, "own_bonds_Å": {"C1–C4": 1.49, "C4–C6": 1.46, "C6–C8": 1.41, "C8–C9": 1.5}, "bader_charge_e": -2.59, "bader_charges_e": {"C1": -0.56, "C4": -0.13, "O5": -1.24, "C6": -0.09, "C8": -0.74, "C9": 0.03}, "work_function_eV": {"clean": 4.79, "with_it": 4.37}, "d_band_centre_of_the_bonded_atoms_when_clean_eV": -1.15, "largest_move_of_a_slab_atom_Å": 0.36, "wavenumbers_cm-1": "227i 147 182 188 204 269 307 360 417 425 459 508 514 587 613 725 842 935 962 996 1002 1043 1102 1159 1227 1349 1358 1374 1413 1424 2904 2928 2961 2982 2987 3002", "structure_Å": "C1 0.00 0.00 1.78; H2 0.65 -0.06 2.66; H3 -0.95 0.51 2.02; C4 -0.26 -1.30 1.11; O5 1.69 -1.61 0.92; C6 -0.47 -2.57 1.81; H7 0.15 -2.79 2.68; C8 -1.67 -3.29 1.57; C9 -2.16 -4.31 2.56; H10 -2.73 -3.82 3.36; H11 -2.83 -5.05 2.08; H12 -1.32 -4.86 3.02; Si(s) 0.76 0.83 0.21; Co(s) -0.90 -1.19 -0.73; Si(s) 1.22 -2.12 -0.63; Co(s) 2.83 -0.37 -0.02; Co(s) -0.32 -3.73 0.04; Si(s) -2.61 -2.58 0.10"}}, "run_times": ["a search for a fragment's poses with the learned potential PET-MAD (108 atoms): 954 s on 16 vCPUs (AMD EPYC).", "a search for a step's saddles with the learned potential PET-MAD (108 atoms): 1,174 s on 16 vCPUs (AMD EPYC).", "rev-vdW-DF2 search for a saddle and its ends in our DFT code, with the learned potential PET-MAD choosing the steps, 2 runs (108 atoms): 451 to 696 s each on 16 vCPUs (AMD EPYC).", "rev-vdW-DF2 relaxation of a slab in our DFT code (96 atoms): 26 s on 16 vCPUs (AMD EPYC).", "rev-vdW-DF2 single point on a slab in our DFT code, with a search for lower electronic states, 3 runs (96 to 108 atoms): 18 to 743 s each on 16 vCPUs (AMD EPYC).", "r²SCAN+rVV10 single point on a slab in our DFT code, with a search for lower electronic states, 2 runs (96 to 108 atoms): 173 to 233 s each on 16 vCPUs (AMD EPYC).", "optB88-vdW single point on a slab in our DFT code, with a search for lower electronic states, 2 runs (96 to 108 atoms): 42 to 82 s each on 16 vCPUs (AMD EPYC).", "RPBE single point on a slab in our DFT code, with a search for lower electronic states, 2 runs (96 to 108 atoms): 36 to 71 s each on 16 vCPUs (AMD EPYC).", "searches for saddles and their ends with a learned potential, and not DFT (108 atoms): 25 s on one shared H100.", "rev-vdW-DF2 force constants of an adsorbate by finite differences in our DFT code, 2 runs (108 atoms): 947 to 1,150 s each on 16 vCPUs (AMD EPYC, Intel Xeon)."]}